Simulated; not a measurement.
{"formula": "C8H8Cl2Pt", "space_group": "P2_1/c", "property": "Bader charges", "method": {"name": "r²SCAN+rVV10, with Bader's analysis of the density", "program": "our DFT code", "known_error": "In our tests on over 100 crystals, our DFT code's and VASP's mean charges of an element differed by 0.01 e in the median, and by about 0.3 e at most, in perchlorates, where our DFT code's match a calculation with all the electrons."}, "notes": ["Sites are numbered by element in the order of the structure's list, and are given only where an element's atoms differ by 0.05 e or more.", "A Bader charge is not an oxidation state: in a salt it's usually smaller, and in an alloy it also counts how the atoms share the space.", "Our own script averages the atoms' charges, and gives any maximum of the density on a bond between two like atoms of a non-metal or metalloid to those atoms.", "The values leave out spin–orbit coupling.", "The remaining notes are on the crystal's structure and ground state.", "In a crystal of molecules, the gap in r²SCAN+rVV10 was typically 35 to 45% narrower than by G₀W₀ in our tests."], "structure": {"cell": {"a": 7.772, "b": 9.515, "c": 12.706, "beta": 118.35}, "sites": [["Pt", "4e", 0.0619, 0.2014, 0.158], ["C", "4e", 0.0695, 0.5029, 0.3404], ["C", "4e", 0.0999, 0.5985, 0.2656], ["C", "4e", 0.1833, 0.7098, 0.5185], ["C", "4e", 0.2133, 0.6931, 0.9445], ["C", "4e", 0.2234, 0.0282, 0.9635], ["C", "4e", 0.2776, 0.57, 0.5479], ["C", "4e", 0.286, 0.6755, 0.3056], ["C", "4e", 0.3378, 0.7252, 0.8889], ["H", "4e", 0.0492, 0.5725, 0.7028], ["H", "4e", 0.0033, 0.5905, 0.1698], ["H", "4e", 0.1313, 0.7477, 0.0776], ["H", "4e", 0.1843, 0.5831, 0.9532], ["H", "4e", 0.2881, 0.1325, 0.9812], ["H", "4e", 0.3754, 0.6505, 0.2632], ["H", "4e", 0.3892, 0.5521, 0.6397], ["H", "4e", 0.47, 0.6639, 0.9171], ["Cl", "4e", 0.2231, 0.1247, 0.611], ["Cl", "4e", 0.3529, 0.1371, 0.322]], "relaxed_in": "r²SCAN+rVV10", "starting_structure": "a measured one from the Crystallography Open Database"}, "values": {"mean_charges_e": {"Pt": 0.64, "C": -0.06, "H": 0.1, "Cl": -0.51}, "charges_of_unlike_sites_e": {"C1": -0.08, "C2": -0.08, "C3": -0.07, "C4": -0.08, "C5": -0.03, "C6": -0.03, "C7": -0.05, "C8": -0.03}, "mean_basin_volumes_Å3": {"Pt": 18.4, "C": 9.9, "H": 5.9, "Cl": 30.8}}, "ground_state": {"method": "r²SCAN+rVV10", "program": "our DFT code", "energy_above_hull_meV_per_atom": 180, "magnetic_order": "none"}, "run_times": {"this_property": ["Our DFT code, r²SCAN+rVV10 single point with Bader charges (76 atoms, 54 k-points): 69 s on 16 vCPUs (Intel Xeon)."]}}